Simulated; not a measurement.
{"formula": "V4MoRu3", "space_group": "Pmmm", "property": "magnetic ordering temperature, exchange couplings and magnons", "method": {"name": "r²SCAN linear response, with a classical Monte Carlo", "program": "The DFT code and UppASD 6.0.2"}, "notes": ["The spins are turned slightly, with all the electrons free to relax, and the energy is mapped on E = −Σ J e·e over pairs of unit vectors, so a positive J favours parallel spins.", "The Curie–Weiss temperature is much rougher than an ordering temperature, and can have the wrong sign where couplings compete.", "A coupling's neighbours are the number of such pairs that an atom of its first site has, on average.", "An element's sites are numbered as they come in the structure."], "caution": "Some of these results are doubtful; see the notes after them.", "structure": {"cell": {"a": 3.007, "b": 4.25, "c": 8.503}, "sites": [["V", "1a", 0, 0, 0], ["V", "1c", 0, 0, 0.5], ["V", "2r", 0, 0.5, 0.2467], ["Mo", "1f", 0.5, 0.5, 0], ["Ru", "1h", 0.5, 0.5, 0.5], ["Ru", "2s", 0.5, 0, 0.2557]], "relaxed_in": "r²SCAN", "starting_structure": "a calculated one from the Alexandria database"}, "values": {"curie_temperature_K": 166, "mean_field_temperature_K": 189, "curie_weiss_temperature_K": 187, "model_keeps_the_order": true, "magnon_bandwidth_meV": 409, "spin_wave_stiffness_meV_Å2": 1610, "exchange_stiffness_pJ_per_m": 8.2, "mean_spins_with_what_they_induce_μB": {"V1": 0.26, "V2": 0.53, "V3": 0.3}, "chief_couplings": [{"pair": "V1–V3", "distance_Å": 2.99, "neighbours": 4, "J_meV": 1.9}, {"pair": "V1–V3", "distance_Å": 4.24, "neighbours": 8, "J_meV": 0.45}, {"pair": "V1–V1", "distance_Å": 3.01, "neighbours": 2, "J_meV": 1.9}, {"pair": "V2–V2", "distance_Å": 3.01, "neighbours": 2, "J_meV": 8.0}, {"pair": "V2–V2", "distance_Å": 5.21, "neighbours": 4, "J_meV": 2.1}, {"pair": "V3–V3", "distance_Å": 3.01, "neighbours": 2, "J_meV": 2.2}, {"pair": "V3–V3", "distance_Å": 4.2, "neighbours": 1, "J_meV": 2.3}, {"pair": "V2–V3", "distance_Å": 3.03, "neighbours": 4, "J_meV": 4.9}, {"pair": "V2–V3", "distance_Å": 4.27, "neighbours": 8, "J_meV": -0.6}]}, "ground_state": {"method": "r²SCAN", "program": "dft", "energy_above_hull_meV_per_atom": 8, "magnetic_order": "ferromagnetic"}, "notes_on_the_results": {"notes": ["In this calculation it is a metal. The moments on Mo (0.22 μB) and Ru2 (0.13 μB) count as induced, and not as spins. Induced moments are by Hirshfeld's partitioning.", "All of one atom's couplings add up to: V1 +39.2, V2 +64.1, V3 +36.8 meV. The model fades them out between 12 and 24 Å, and each sum is of the faded ones, though the chief couplings are given whole. Couplings that aren't listed change these sums markedly.", "In the model this order is stable against every small turn, so no spiral, canting or other order lies lower.", "Moments this small change their size as they turn, which the model leaves out, so the temperatures may be wrong by a factor of two or more.", "The magnons are from linear spin-wave theory without anisotropy. The higher magnons would be broadened by the electrons' spin flips. The model holds these small moments at a fixed size, so its magnons may be far off.", "The response is on a k-mesh of 768 points, with a smearing of 0.1 eV.", "A metal's distant couplings converge slowly. In our test on 142 metals of up to 16 atoms, by the force theorem, a k-mesh 1.5 times as fine, with the couplings faded out by 36 Å, changed the mean-field temperature by a median 1%. It changed those stiffnesses and magnon speeds that we would give as values by a median 3%, and one in ten by over 14%, and it reversed the order's stability against small turns in 9 of the metals.", "The remaining notes are on the crystal's structure and ground state.", "DFT often gives a metal weak moments that the real one lacks, so this one's may not be real."]}, "run_times": {"this_property": ["r²SCAN single point (8 atoms, 140 k-points, spin-polarised, light settings): 11 s on 4 vCPUs (AMD EPYC).", "r²SCAN single point with exchange couplings (8 atoms, 768 k-points, spin-polarised): 6.2 min on 8 vCPUs (Intel Xeon).", "UppASD, classical Heisenberg Monte Carlo temperature scan with the model's ground state and spin waves (4 spins and 4,204 couplings per cell, supercells of some thousands of spins): 6.1 min on 4 vCPUs (AMD EPYC).", "Together these used 75 vCPU-minutes."]}}